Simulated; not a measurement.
{"formula": "YRuCuSi2", "space_group": "I-4m2", "property": "optical response and colour of a metal", "method": {"name": "r²SCAN", "program": "dft", "known_error": "In our tests on 21 metals, its reflectance near 633 nm missed the measured one by 4 percentage points in the median, but by 19 to 28 in copper, TiN and AuAl₂, and in an earlier test by 38 in VN."}, "notes": ["The spectrum is that of independent particles, without local fields or spin–orbit coupling. The free electrons' damping isn't calculated, but taken as 0.1 eV. The transitions between bands are smeared by 0.1 eV, and their lifetimes, which would smooth peaks and dips, are left out.", "A reflectance is a flat surface's at normal incidence, and the colour is that of its mirror reflection in daylight. They and ε are means over polarisations. The film is free-standing and has that mean ε, and the sunlight is AM1.5G. The sphere is far smaller than the wavelength, and a value for a range is a mean over photon energy.", "r²SCAN puts the filled d bands of Cu too high, so any transitions from them begin too low, in a true metal by some tenths of an eV.", "The lowest plasmon is taken as the first energy at which ε₁ rises through zero with an ε₂ under 2, or under 5 if that zero is sharp. The strongest peak of energy loss can lie far higher. Over 8 eV ε₁ often grazes zero, so the plasmon can be many eV wide, and another zero could have counted. Its energy hasn't been tested against measurement."], "values": {"unscreened_plasma_energy_of_free_electrons_eV": 3.77, "least_unscreened_plasma_energy_over_polarisations_eV": 3.61, "polarisation_of_plasmon_and_onset": "along c", "lowest_plasmon_eV": 16.71, "interband_onset_eV": null, "reflectance_percent": {"450 nm": 41, "550 nm": 50, "633 nm": 52, "650 nm": 52}, "permittivity_at_633_nm": {"ε1": -1.8, "ε2": 15}, "interband_ε2": {"0.5 eV": 83, "0.75 eV": 56, "1 eV": 44, "1.25 eV": 27, "1.5 eV": 20, "2 eV": 15, "3 eV": 8.7, "5 eV": 7.3}, "plasmonic_quality_−ε1/ε2_at_633_nm": 0.13, "colour_CIELAB": {"L*": 76, "a*": 0, "b*": 9, "C*": 9}, "sunlight_absorbed_by_an_opaque_piece_percent": 42, "daylight_through_a_10_nm_film_percent": 34, "width_of_hyperbolic_range_eV": 0.0, "absorption_of_a_small_sphere_in_water_um2_per_um3": {"400 to 700 nm": 22, "700 to 1350 nm": 5.9}, "mean_interband_ε2_from_800_to_2500_nm": 43}, "structure": {"cell": {"a": 3.988, "c": 10.031}, "sites": [["Y", "2a", 0, 0, 0], ["Ru", "2c", 0, 0.5, 0.25], ["Cu", "2d", 0, 0.5, 0.75], ["Si", "4e", 0, 0, 0.3798]], "relaxed_in": "r²SCAN", "starting_structure": "a calculated one from the Open Quantum Materials Database"}, "ground_state": {"method": "r²SCAN", "program": "dft", "energy_above_hull_meV_per_atom": 84, "magnetic_order": "none"}, "notes_on_the_results": {"notes": ["The free electrons' plasma energy is 3.77 eV (3.6 across c and 4.1 along c). The plasmon is given for light polarised along c, where the crystal conducts best. That polarisation's ε₁ first rises through zero at 2.40 eV, but with an ε₂ of 8.3 that is too damped to count as a plasmon. The lowest zero that is sharp, or has little loss, is the plasmon at 16.71 eV.", "Up to 8 eV, the mean ε₂ of the transitions between bands has a local peak of 9.8 at 6.4 eV. For light polarised along c, the ε₂ of the transitions between bands is already over 1 at 0.3 eV, the lowest energy that is looked at, so no onset is given. A clear window, in which it stays under 1 just above the plasmon, is looked for only where the plasmon lies under 5 eV.", "The absorption of a small sphere of it in water has no strong, clear peak between 0.5 and 5 eV, but rises to 50 μm² per μm³ by 5 eV. The sphere's plasmon needs ε₁ near −3.5 and a small ε₂.", "From 2.41 eV to 3.01 eV, ε₁ is negative for one polarisation and positive for another, and that is the widest of several such stretches. But to count as hyperbolic it has to be larger in size than ε₂ in both, and no such range is 0.05 eV wide. Within that stretch it comes nearest at 2.64 eV, where ε is −1.8 + 11i across c and 2.5 + 8.7i along c."]}, "run_times": {"this_property": ["r²SCAN single point with independent-particle optics (5 atoms, 864 k-points, 63 bands, k·p interpolation between the k-points): 60 s on 4 vCPUs (Intel Xeon)."]}}